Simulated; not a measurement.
{"formula": "Ag4Au5Zn", "space_group": "P4/mmm", "property": "plasma frequency and Fermi velocity", "method": {"name": "r²SCAN", "program": "The DFT code and BoltzTraP2 26.3.1", "known_error": "In our tests on 28 metals, its plasma frequencies missed the measured ones by 13% in the median and were mostly too high, most of all in the magnets Fe and FeSn, at 1.7 and 2.6 times the measured."}, "notes": ["BoltzTraP2 interpolated the bands from 5120 irreducible k-points. The sums over the Fermi surface are at 300 K, without spin–orbit coupling. The plasma frequency is Drude's, unscreened. All electrons are taken to have one mean free path λ, which isn't calculated. Correlations that make electrons heavier are left out."], "values": {"plasma_frequency_eV": 8.06, "rms_fermi_velocity_1e5_m_per_s": 12.7, "resistivity_times_mean_free_path_1e-16_ohm_m2": 9.98, "lowest_plasma_frequency_eV": 7.61, "highest_plasma_frequency_eV": 8.28, "resistivity_times_mean_free_path_along_best_axis_1e-16_ohm_m2": 9.12, "resistivity_times_mean_free_path_along_worst_axis_1e-16_ohm_m2": 12.3}, "structure": {"cell": {"a": 2.91, "c": 20.096}, "sites": [["Ag", "2g", 0, 0, 0.1023], ["Ag", "2g", 0, 0, 0.3069], ["Au", "1c", 0.5, 0.5, 0], ["Au", "2h", 0.5, 0.5, 0.2046], ["Au", "2h", 0.5, 0.5, 0.4115], ["Zn", "1b", 0, 0, 0.5]], "relaxed_in": "r²SCAN", "starting_structure": "a calculated one from the Alexandria database"}, "ground_state": {"method": "r²SCAN", "program": "dft", "energy_above_hull_meV_per_atom": 1, "magnetic_order": "none"}, "notes_on_the_results": {"notes": ["The plasma frequency is 8.28 eV in the ab plane and 7.61 along c, with a root mean square of 8.06. On their own k-mesh, these sums have 0.26 states per eV and atom at the Fermi level.", "The resistivity times λ is 9.12 × 10⁻¹⁶ Ω m² in the ab plane and 12.3 along c, with a harmonic mean of 9.98."]}, "run_times": {"this_property": ["r²SCAN single point with band energies (10 atoms, 256 k-points, bands at 63 k-points): 31 s on 4 vCPUs (Intel Xeon).", "r²SCAN single point with band energies, 19 runs (10 atoms, 256 k-points): from 13 s (bands at 155 k-points) to 27 s (bands at 732 k-points) on 16 vCPUs (AMD EPYC), summing to 6.7 min.", "BoltzTraP2, band interpolation and Boltzmann transport, 5 runs (10 atoms, 10 bands): from 15 s (155 irreducible k-points) to 51 s (2,028 irreducible k-points) on 4 vCPUs (AMD EPYC), summing to 2.0 min.", "BoltzTraP2, band interpolation and Boltzmann transport (10 atoms, 10 bands, 5,120 irreducible k-points): 2.5 min on 32 vCPUs (AMD EPYC).", "Together these used 3.3 vCPU-hours."]}}